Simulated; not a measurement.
{"material": "amorphous SiO₂/largely crystalline HfO₂ with an oxide layer of 75% Sr and 25% Ho", "family": "dipole layers between amorphous silica and largely crystalline hafnia", "design": {"dopant": "Sr", "codopant": "Ho", "share": 25}, "added_cations_1e14_per_cm2": {"Ho": 1.81, "Sr": 5.44}, "method": "Learned potentials made this structure. NEP89 quenched the two films, and PET-MAD relaxed them, and then, with every mass set to 25 u, melted the middle of the stack at 5000 K, held it at 3200 K for 4.5 ps, cooled it to 1400 K in 9 ps and then to 100 K, and relaxed it. r²SCAN in our DFT code at 500 eV (PAW, Γ point, dipole correction) then relaxed it for up to 12 steps, towards 0.12 eV/Å. Atoms tagged 0 stayed where the potentials put them, and those tagged 2 moved as one body. The undoped stacks' and crystalline oxides' values were calculated beforehand in our DFT code, with the same PAW files. A threshold shift is the vacuum step of a blank, which is the same stack with a layer of HfO₂, less this stack's. The learned potential is poor for open 4f shells, so it melted Y in place of Ho, and only the DFT relaxation tells the two apart. There Ho is trivalent, with its 4f electrons held in the core, so their levels are left out of the gap.", "check_against_measurements": "This method missed its check: for six elements, differences between mean shifts were 0.32 V off, where 0.25 was allowed and predicting no change gives 0.44. That supports a large change's direction, and not its size. The other quantities are unchecked. No measured shift was compared for Ho. Measured with Sr alone, in other stacks: the most negative of five caps of unknown dose (Kirsch et al., Applied Physics Letters, 2008), whose shifts were 0.25 to 0.6 V in size (Sivasubramani et al., VLSI Symposium 2007).", "limits": "There is no silicon channel, gate metal or fixed charge, and the layer was put at the interface by hand. The potentials have no explicit long-range electrostatics. PET-MAD's energies favour large dipoles more than r²SCAN's do, so it probably exaggerates differences between layers. The slab's free faces can set its gap. The melt's height is fixed by an assumed volume for each oxide, which the added thickness mostly repeats.", "note": "This is one small glass. Its step scatters from glass to glass by 0.6 to 1.2 V, depending on the layer, so only the mean of many is a prediction. A state's shares are as our DFT code divides it among the atoms, and another division would give other shares.", "caution": "Some of these results are doubtful; see the notes after them.", "zero_of_the_shifts": "The blank only adds HfO₂ to HfO₂, which should shift nothing, yet its vacuum step lies 0.26 ± 0.05 V from that of the stack with no layer, for an unknown cause. So the zero of these shifts is unsure by about that much, and those from the blank were mostly more negative than the measured ones.", "threshold_shift_of_all_cells_V": {"mean": -0.954, "standard_error": 0.081, "cells": 128, "mean_from_the_stack_with_no_layer": -0.689}, "r2SCAN": {"vacuum_step_hafnia_less_silica_eV": -0.513, "slab_gap_eV": 4.146, "highest_filled_state_shares": {"O": 0.95, "Si": 0.0, "Hf": 0.04, "Sr": 0.0, "Ho": 0.0}, "lowest_empty_state_shares": {"O": 0.55, "Si": 0.05, "Hf": 0.05, "Sr": 0.34, "Ho": 0.01}, "threshold_shift_V": -1.127, "largest_force_left_eV_per_angstrom": 1.244, "dopants": {"Ho": {"effective_coordination_number": 5.65, "oxygen_bond_angstrom": 2.238, "share_of_its_oxygens_on_Si": 0.27, "share_of_its_oxygens_on_Hf": 0.73}, "Sr": {"effective_coordination_number": 4.24, "oxygen_bond_angstrom": 2.463, "share_of_its_oxygens_on_Si": 0.62, "share_of_its_oxygens_on_Hf": 0.38}}, "Si_O_Si_bridges": 44, "oxygens_on_one_Si": 8, "O_O_bonds": 0}, "HSE06_on_that_structure": {"vacuum_step_hafnia_less_silica_eV": -0.616, "slab_gap_eV": 5.168}, "structure_from_the_learned_potentials": {"cell_angstrom": [10.5, 10.5, 29.0], "elements": "O O Si O Si O Si O O O O Si O Si O O Si O O O O O O Si O O O O Si O O O Si Si Si O O Si O O Si O Si O O Si Si O O Si O Si Si O Si Si O O O O O O O O O O O Si O O Si Si O O Hf Hf O O O Hf Hf O O O O Hf Hf O Hf O Hf Hf O O O O O O O Hf Hf O O O O O O O O O Hf Hf O O O Hf Hf O O Hf O Hf O O O O Hf O Hf Hf O Hf Hf O O O O O Hf O Hf O O O O Sr Sr Sr O Ho O O O Sr Sr O Sr Ho O O O", "tags": "00001100111011010101000000110000100001011011001110101111010001100100101011122122111212212221211121221111211112211212122221222111222112221212122111111111111111111", "positions_angstrom": [[2.664, 7.051, 7.417], [5.564, 3.476, 7.888], [6.219, 0.589, 6.918], [2.446, 10.055, 8.828], [6.409, 1.841, 12.12], [6.521, 9.966, 9.9], [6.163, 3.412, 6.387], [1.375, 8.033, 5.384], [6.43, 0.194, 12.41], [6.905, 6.601, 10.059], [0.244, 7.114, 12.06], [8.824, 4.387, 7.206], [5.423, 5.848, 12.181], [9.313, 2.364, 13.384], [7.292, 1.156, 8.03], [1.415, 5.482, 10.343], [5.41, 6.345, 5.894], [4.258, 6.909, 9.847], [6.736, 7.254, 5.585], [0.418, 10.286, 10.212], [0.376, 8.959, 7.635], [8.032, 5.595, 7.885], [9.531, 3.603, 8.446], [0.558, 3.048, 8.468], [3.46, 4.846, 8.466], [6.916, 9.828, 6.184], [3.783, 3.592, 10.386], [9.263, 1.398, 14.703], [0.179, 8.973, 6.037], [4.008, 6.889, 5.2], [3.392, 2.081, 8.488], [5.607, 4.732, 5.57], [2.187, 4.115, 10.778], [7.649, 8.38, 6.376], [3.836, 6.4, 8.344], [9.908, 4.815, 6.065], [5.872, 1.86, 5.921], [10.177, 8.3, 13.057], [5.21, 6.528, 7.493], [1.339, 7.927, 9.804], [9.779, 0.207, 11.267], [7.77, 8.082, 7.986], [5.518, 6.808, 10.906], [9.512, 6.752, 9.718], [9.162, 8.438, 5.738], [3.307, 0.58, 7.866], [8.063, 6.8, 8.955], [9.325, 9.395, 12.118], [10.289, 1.377, 12.338], [0.934, 4.253, 5.959], [2.27, 3.92, 12.348], [4.21, 3.451, 8.752], [7.235, 0.89, 9.622], [4.12, 10.277, 11.101], [1.069, 9.315, 9.069], [5.594, 9.812, 11.247], [0.987, 2.714, 5.338], [5.169, 2.444, 12.875], [1.383, 4.032, 7.489], [1.86, 5.415, 5.326], [4.829, 0.07, 7.614], [1.233, 2.996, 9.951], [8.683, 0.883, 10.314], [2.594, 0.757, 6.411], [7.766, 3.491, 6.406], [9.878, 3.788, 13.713], [0.278, 0.039, 5.53], [2.464, 6.873, 5.797], [5.746, 8.252, 11.697], [0.528, 1.597, 7.719], [0.461, 6.777, 10.494], [1.073, 1.298, 6.19], [7.272, 5.055, 17.672], [1.411, 6.943, 16.525], [8.635, 5.16, 19.497], [2.315, 8.666, 23.379], [0.845, 8.669, 21.986], [1.591, 0.003, 16.564], [8.816, 8.677, 21.779], [2.317, 1.664, 23.379], [8.419, 8.666, 19.585], [9.88, 10.388, 20.106], [7.457, 6.855, 19.498], [1.17, 10.417, 23.8], [9.715, 1.53, 17.986], [2.316, 5.162, 23.377], [10.233, 3.415, 22.264], [4.397, 1.834, 18.141], [7.57, 5.167, 23.363], [3.614, 6.914, 23.749], [4.979, 6.916, 22.273], [3.344, 1.896, 19.78], [3.613, 10.415, 23.754], [6.95, 1.6, 17.825], [7.295, 10.444, 19.796], [1.79, 8.919, 18.778], [8.816, 1.666, 21.781], [4.952, 0.094, 16.322], [0.848, 5.164, 21.98], [4.977, 10.416, 22.276], [3.646, 5.187, 19.716], [7.78, 2.399, 12.803], [2.279, 6.616, 19.471], [2.336, 3.678, 19.576], [3.562, 8.67, 21.793], [5.726, 7.019, 15.814], [9.932, 6.926, 20.115], [4.852, 3.442, 20.108], [10.117, 5.26, 18.018], [6.092, 8.667, 21.98], [4.98, 3.415, 22.273], [3.566, 1.82, 16.162], [9.892, 3.388, 20.105], [6.094, 1.664, 21.987], [9.786, 8.648, 18.049], [10.235, 6.916, 22.262], [3.457, 8.439, 19.722], [8.867, 6.919, 23.731], [6.423, 10.414, 23.798], [7.569, 8.667, 23.365], [8.82, 5.168, 21.778], [6.103, 6.867, 17.716], [1.169, 3.416, 23.8], [8.865, 10.419, 23.742], [3.566, 1.663, 21.793], [4.429, 10.374, 19.964], [0.462, 10.386, 18.264], [7.424, 3.429, 19.605], [7.571, 1.665, 23.369], [10.231, 10.419, 22.266], [3.614, 3.412, 23.749], [5.766, 10.357, 18.222], [8.462, 1.644, 19.589], [6.094, 5.167, 21.979], [6.424, 3.42, 23.794], [1.172, 6.913, 23.794], [4.75, 6.91, 20.221], [8.864, 3.418, 23.734], [0.662, 7.091, 18.329], [3.566, 5.162, 21.793], [5.968, 3.481, 18.113], [0.848, 1.667, 21.984], [6.425, 6.918, 23.793], [7.049, 8.794, 17.892], [4.547, 8.426, 18.07], [6.849, 1.41, 15.292], [3.178, 8.589, 16.076], [10.417, 5.609, 15.124], [0.876, 9.113, 13.773], [0.694, 3.226, 18.239], [5.141, 3.079, 15.97], [2.825, 1.3, 14.359], [2.032, 3.014, 16.524], [6.843, 7.345, 13.774], [4.24, 4.392, 13.691], [1.673, 1.23, 19.096], [2.898, 1.48, 11.924], [0.815, 0.559, 14.692], [6.415, 2.03, 10.482], [4.738, 5.229, 18.054], [9.197, 7.52, 14.069]]}, "structure_after_r2SCAN": {"cell_angstrom": [10.5, 10.5, 29.0], "elements": "O O Si O Si O Si O O O O Si O Si O O Si O O O O O O Si O O O O Si O O O Si Si Si O O Si O O Si O Si O O Si Si O O Si O Si Si O Si Si O O O O O O O O O O O Si O O Si Si O O Hf Hf O O O Hf Hf O O O O Hf Hf O Hf O Hf Hf O O O O O O O Hf Hf O O O O O O O O O Hf Hf O O O Hf Hf O O Hf O Hf O O O O Hf O Hf Hf O Hf Hf O O O O O Hf O Hf O O O O Sr Sr Sr O Ho O O O Sr Sr O Sr Ho O O O", "tags": "00001100111011010101000000110000100001011011001110101111010001100100101011122122111212212221211121221111211112211212122221222111222112221212122111111111111111111", "positions_angstrom": [[2.664, 7.051, 7.417], [5.564, 3.476, 7.888], [6.219, 0.589, 6.918], [2.446, 10.055, 8.828], [6.116, 1.812, 11.96], [6.337, 9.862, 9.833], [6.163, 3.412, 6.387], [1.375, 8.033, 5.384], [6.31, 0.181, 12.307], [6.895, 6.552, 10.055], [0.136, 6.929, 11.976], [8.824, 4.387, 7.206], [5.333, 5.748, 12.148], [8.829, 2.003, 13.203], [7.292, 1.156, 8.03], [1.425, 5.472, 10.234], [5.41, 6.345, 5.894], [4.257, 6.908, 9.84], [6.736, 7.254, 5.585], [0.364, 10.299, 10.15], [0.376, 8.959, 7.635], [8.032, 5.595, 7.885], [9.531, 3.603, 8.446], [0.558, 3.048, 8.468], [3.46, 4.846, 8.466], [6.916, 9.828, 6.184], [3.718, 3.598, 10.392], [8.479, 0.858, 14.308], [0.179, 8.973, 6.037], [4.008, 6.889, 5.2], [3.392, 2.081, 8.488], [5.607, 4.732, 5.57], [2.16, 4.121, 10.776], [7.649, 8.38, 6.376], [3.836, 6.4, 8.344], [9.908, 4.815, 6.065], [5.872, 1.86, 5.921], [9.756, 8.084, 12.828], [5.21, 6.528, 7.493], [1.327, 7.95, 9.839], [9.574, 0.001, 11.098], [7.77, 8.082, 7.986], [5.512, 6.74, 10.918], [9.523, 6.744, 9.619], [9.162, 8.438, 5.738], [3.307, 0.58, 7.866], [8.036, 6.794, 8.949], [9.072, 9.085, 11.692], [9.931, 1.095, 12.247], [0.934, 4.253, 5.959], [2.067, 4.006, 12.363], [4.21, 3.451, 8.752], [7.058, 0.783, 9.571], [3.979, 10.078, 11.132], [1.06, 9.317, 9.061], [5.48, 9.697, 11.231], [0.987, 2.714, 5.338], [4.827, 2.27, 12.735], [1.383, 4.032, 7.489], [1.86, 5.415, 5.326], [4.829, 0.07, 7.614], [1.204, 2.986, 9.96], [8.511, 0.764, 10.207], [2.594, 0.757, 6.411], [7.766, 3.491, 6.406], [9.745, 3.138, 13.83], [0.278, 0.039, 5.53], [2.464, 6.873, 5.797], [5.733, 8.171, 11.729], [0.528, 1.597, 7.719], [0.446, 6.738, 10.398], [1.073, 1.298, 6.19], [6.297, 4.309, 17.324], [0.604, 6.308, 16.013], [7.665, 4.408, 19.015], [1.243, 7.891, 22.847], [-0.228, 7.894, 21.453], [0.726, -0.779, 16.222], [7.743, 7.902, 21.246], [1.244, 0.889, 22.846], [7.44, 7.901, 19.056], [8.815, 9.626, 19.573], [6.43, 6.117, 19.045], [0.097, 9.642, 23.268], [8.719, 0.764, 17.415], [1.244, 4.387, 22.844], [9.16, 2.64, 21.731], [3.477, 0.973, 17.684], [6.497, 4.392, 22.831], [2.542, 6.14, 23.217], [3.906, 6.141, 21.741], [2.29, 1.102, 19.248], [2.54, 9.64, 23.222], [6.019, 0.873, 17.459], [6.26, 9.646, 19.295], [0.644, 8.156, 18.51], [7.743, 0.891, 21.249], [4.229, -0.583, 15.771], [-0.225, 4.39, 21.448], [3.904, 9.641, 21.744], [2.582, 4.417, 19.188], [7.477, 2.551, 12.462], [1.272, 5.841, 18.863], [1.336, 2.899, 18.922], [2.489, 7.895, 21.261], [4.913, 6.131, 15.431], [8.909, 6.199, 19.578], [3.801, 2.669, 19.602], [9.18, 4.498, 17.585], [5.019, 7.892, 21.448], [3.908, 2.64, 21.741], [2.972, 1.143, 15.684], [8.905, 2.589, 19.551], [5.021, 0.889, 21.454], [8.767, 7.888, 17.466], [9.162, 6.141, 21.73], [2.411, 7.687, 19.185], [7.794, 6.144, 23.199], [5.351, 9.639, 23.266], [6.496, 7.892, 22.833], [7.747, 4.393, 21.246], [5.052, 6.108, 17.413], [0.096, 2.641, 23.268], [7.792, 9.644, 23.209], [2.493, 0.888, 21.26], [3.402, 9.596, 19.482], [-0.534, 9.618, 17.767], [6.442, 2.673, 19.235], [6.498, 0.89, 22.837], [9.158, 9.644, 21.734], [2.541, 2.637, 23.217], [4.793, 9.592, 17.784], [7.479, 0.876, 19.074], [5.021, 4.392, 21.447], [5.352, 2.645, 23.262], [0.099, 6.138, 23.262], [3.737, 6.151, 19.636], [7.792, 2.643, 23.202], [-0.344, 6.337, 17.732], [2.493, 4.387, 21.26], [5.028, 2.742, 17.78], [-0.225, 0.892, 21.452], [5.353, 6.143, 23.26], [6.051, 8.015, 17.361], [3.504, 7.763, 17.514], [6.217, 0.787, 15.01], [2.203, 8.112, 15.39], [10.423, 5.269, 14.036], [0.328, 8.91, 13.658], [-0.339, 2.466, 17.669], [4.447, 2.454, 15.65], [2.287, 0.608, 13.929], [1.122, 1.907, 16.034], [6.391, 7.242, 14.005], [4.181, 4.299, 13.783], [0.571, 0.492, 18.692], [2.587, 1.271, 11.701], [0.214, 0.465, 14.563], [6.131, 1.918, 10.312], [3.724, 4.434, 17.561], [8.709, 7.181, 13.624]]}, "notes_on_the_results": {"known_limit": "Where our DFT code holds a lanthanide's 4f shell in the core, it uses pslibrary's PAW files with an added f projector. That projector was set by agreement with VASP, so a repeat in VASP isn't wholly independent. "}, "run_times": ["melt and quench of 2 cells with the learned potential PET-MAD, 64 runs (161 atoms): 2,515 to 6,656 s each on 4 vCPUs (AMD EPYC, Intel Xeon).", "r²SCAN relaxation in our DFT code, 128 runs (161 atoms): 128 to 1,848 s each on 16 vCPUs (AMD EPYC, Intel Xeon).", "HSE06 single point in our DFT code, 4 runs (161 atoms): 502 to 836 s each on 16 vCPUs (AMD EPYC, Intel Xeon)."]}